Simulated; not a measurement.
{"material": "amorphous SiO₂/largely crystalline HfO₂ with an oxide layer of 75% Tb and 25% Mg", "family": "dipole layers between amorphous silica and largely crystalline hafnia", "design": {"dopant": "Tb", "codopant": "Mg", "share": 25}, "added_cations_1e14_per_cm2": {"Mg": 1.81, "Tb": 5.44}, "method": "Learned potentials made this structure. NEP89 quenched the two films, and PET-MAD relaxed them, and then, with every mass set to 25 u, melted the middle of the stack at 5000 K, held it at 3200 K for 4.5 ps, cooled it to 1400 K in 9 ps and then to 100 K, and relaxed it. r²SCAN in our DFT code at 500 eV (PAW, Γ point, dipole correction) then relaxed it for up to 12 steps, towards 0.12 eV/Å. Atoms tagged 0 stayed where the potentials put them, and those tagged 2 moved as one body. The undoped stacks' and crystalline oxides' values were calculated beforehand in our DFT code, with the same PAW files. A threshold shift is the vacuum step of a blank, which is the same stack with a layer of HfO₂, less this stack's. The learned potential is poor for open 4f shells, so it melted Y in place of Tb, and only the DFT relaxation tells the two apart. There Tb is trivalent, with its 4f electrons held in the core, so their levels are left out of the gap.", "check_against_measurements": "This method missed its check: for six elements, differences between mean shifts were 0.32 V off, where 0.25 was allowed and predicting no change gives 0.44. That supports a large change's direction, and not its size. The other quantities are unchecked. No measured shift was compared for Tb.", "limits": "There is no silicon channel, gate metal or fixed charge, and the layer was put at the interface by hand. The potentials have no explicit long-range electrostatics. PET-MAD's energies favour large dipoles more than r²SCAN's do, so it probably exaggerates differences between layers. The slab's free faces can set its gap. The melt's height is fixed by an assumed volume for each oxide, which the added thickness mostly repeats.", "note": "This is one small glass. Its step scatters from glass to glass by 0.6 to 1.2 V, depending on the layer, so only the mean of many is a prediction. A state's shares are as our DFT code divides it among the atoms, and another division would give other shares.", "caution": "Some of these results are doubtful; see the notes after them.", "zero_of_the_shifts": "The blank only adds HfO₂ to HfO₂, which should shift nothing, yet its vacuum step lies 0.26 ± 0.05 V from that of the stack with no layer, for an unknown cause. So the zero of these shifts is unsure by about that much, and those from the blank were mostly more negative than the measured ones.", "threshold_shift_of_all_cells_V": {"mean": -0.389, "standard_error": 0.071, "cells": 128, "mean_from_the_stack_with_no_layer": -0.124}, "r2SCAN": {"vacuum_step_hafnia_less_silica_eV": -1.516, "slab_gap_eV": 4.012, "highest_filled_state_shares": {"Si": 0.02, "O": 0.95, "Hf": 0.01, "Tb": 0.02, "Mg": 0.01}, "lowest_empty_state_shares": {"Si": 0.0, "O": 0.39, "Hf": 0.61, "Tb": 0.0, "Mg": 0.0}, "threshold_shift_V": -0.012, "largest_force_left_eV_per_angstrom": 0.119, "dopants": {"Mg": {"effective_coordination_number": 4.21, "oxygen_bond_angstrom": 1.996, "share_of_its_oxygens_on_Si": 0.0, "share_of_its_oxygens_on_Hf": 1.0}, "Tb": {"effective_coordination_number": 5.62, "oxygen_bond_angstrom": 2.278, "share_of_its_oxygens_on_Si": 0.23, "share_of_its_oxygens_on_Hf": 0.81}}, "Si_O_Si_bridges": 44, "oxygens_on_one_Si": 8, "O_O_bonds": 0}, "structure_from_the_learned_potentials": {"cell_angstrom": [10.5, 10.5, 29.0], "elements": "Si O O O O O O O O O Si O Si O O Si Si Si O O O O Si O O O O O Si O O Si O O O Si Si O O O O O O O O Si O Si O O Si Si Si O Si Si Si Si O O Si O O Si O O O Si O O Si O O O Hf Hf Hf O O Hf Hf O O O O Hf O O O Hf O O Hf O O O Hf O O Hf Hf Hf O Hf O O O O Hf O Hf O O O Hf Hf O O O O Hf O Hf O Hf O O O O Hf O O O O O O O Hf O O O O Hf Hf Tb Tb Mg Tb O O O O O O Tb Mg O Tb O Tb O O O", "tags": "1011111110001011000010010010010011111100010010001011111110001100110001112112111111112222111212121212212112212222211121222121221212221121112112221111111111111111111", "positions_angstrom": [[4.847, 3.442, 11.557], [1.604, 3.578, 8.708], [9.267, 1.281, 9.926], [10.249, 4.958, 9.948], [8.076, 5.125, 11.582], [7.96, 9.637, 9.845], [7.146, 0.373, 12.033], [5.459, 4.388, 10.368], [5.494, 9.283, 10.609], [5.848, 6.997, 9.071], [1.526, 3.075, 7.175], [8.261, 9.441, 5.444], [6.437, 1.326, 13.127], [1.726, 1.472, 7.11], [3.344, 8.167, 9.246], [0.274, 8.369, 11.74], [8.939, 3.014, 6.09], [4.393, 4.19, 7.117], [9.164, 0.213, 7.567], [5.529, 4.785, 6.059], [3.203, 10.349, 10.672], [5.599, 0.946, 6.273], [9.341, 0.075, 5.95], [0.878, 8.424, 13.234], [7.541, 5.536, 7.629], [2.897, 3.779, 6.512], [3.232, 9.819, 15.073], [0.413, 10.182, 5.688], [8.28, 0.438, 8.888], [9.979, 9.814, 11.724], [4.138, 5.215, 8.35], [7.196, 8.347, 6.076], [2.219, 4.867, 10.689], [7.362, 8.275, 12.144], [1.197, 1.352, 10.981], [10.144, 0.939, 11.266], [1.77, 8.095, 8.927], [4.036, 4.44, 12.573], [1.435, 9.415, 7.928], [3.192, 10.084, 6.04], [8.231, 4.339, 5.387], [9.755, 1.589, 12.677], [5.116, 2.912, 7.813], [6.744, 0.899, 8.603], [8.532, 6.882, 9.667], [7.1, 5.345, 6.069], [7.702, 2.66, 7.114], [7.386, 6.855, 8.572], [1.446, 6.49, 8.597], [7.171, 6.848, 5.389], [1.275, 5.027, 9.413], [4.889, 5.789, 9.691], [2.733, 1.166, 11.481], [6.012, 2.714, 12.396], [4.185, 9.481, 9.727], [9.172, 5.859, 10.732], [7.006, 9.475, 11.167], [1.708, 10.411, 6.671], [7.702, 8.119, 7.606], [9.097, 1.572, 5.299], [3.722, 0.727, 14.417], [2.72, 1.054, 13.123], [4.488, 10.1, 8.269], [6.295, 1.896, 7.411], [1.002, 8.347, 10.324], [8.741, 3.124, 16.47], [5.653, 8.899, 6.094], [4.717, 10.113, 6.66], [10.487, 3.394, 6.601], [3.774, 2.336, 11.03], [3.073, 5.56, 11.865], [4.125, 6.465, 10.975], [4.665, 6.152, 23.701], [1.014, 4.327, 14.69], [0.395, 6.221, 14.048], [6.104, 9.655, 22.175], [7.457, 1.104, 19.483], [3.778, 6.274, 19.59], [9.235, 7.637, 14.499], [0.108, 9.744, 18.085], [8.091, 7.712, 16.248], [3.623, 2.41, 18.976], [6.268, 2.688, 20.066], [9.051, 0.58, 18.194], [2.223, 6.154, 23.65], [0.853, 2.654, 22.169], [9.916, 9.654, 23.701], [4.989, 0.905, 21.883], [1.139, 6.232, 20.066], [10.421, 6.334, 18.401], [6.876, 6.412, 15.356], [10.238, 7.904, 21.887], [2.392, 8.41, 16.16], [4.99, 7.903, 21.888], [0.946, 4.604, 17.843], [10.239, 4.405, 21.885], [8.044, 1.142, 16.211], [2.223, 2.654, 23.643], [1.674, 6.694, 15.563], [8.769, 4.402, 23.278], [6.106, 2.654, 22.18], [5.045, 6.239, 18.032], [9.916, 6.153, 23.701], [7.59, 7.793, 19.569], [1.13, 2.599, 20.022], [4.989, 4.402, 21.887], [2.265, 0.901, 21.687], [0.557, 9.29, 16.169], [0.854, 6.154, 22.175], [2.223, 9.657, 23.648], [3.517, 4.401, 23.275], [7.474, 2.656, 23.657], [7.517, 4.399, 21.694], [3.821, 7.735, 17.409], [7.455, 4.364, 19.57], [2.488, 0.899, 19.605], [7.517, 0.909, 21.694], [8.734, 2.836, 19.422], [7.516, 7.903, 21.693], [4.664, 9.653, 23.698], [3.517, 0.902, 23.273], [3.782, 4.754, 17.277], [6.103, 6.152, 22.177], [8.832, 5.932, 19.564], [3.518, 7.902, 23.276], [7.474, 9.657, 23.648], [6.861, 9.673, 19.948], [2.267, 4.405, 21.689], [9.176, 8.243, 18.351], [8.768, 7.903, 23.277], [9.917, 2.652, 23.698], [10.238, 0.903, 21.883], [9.973, 1.152, 15.533], [8.085, 9.683, 15.742], [4.664, 2.651, 23.701], [9.247, 6.127, 16.796], [0.972, 9.651, 19.997], [2.669, 7.97, 19.609], [7.474, 6.155, 23.65], [1.338, 0.858, 17.957], [6.297, 6.175, 19.99], [2.266, 7.903, 21.692], [0.854, 9.654, 22.173], [8.769, 0.903, 23.278], [9.85, 3.009, 14.287], [2.527, 4.37, 19.48], [2.134, 4.861, 16.161], [10.385, 2.583, 18.034], [3.879, 1.889, 15.542], [9.083, 5.048, 14.17], [2.058, 6.202, 12.874], [6.569, 1.348, 17.658], [6.642, 7.581, 17.816], [9.952, 6.893, 11.849], [9.922, 9.84, 14.249], [7.964, 4.848, 16.065], [1.325, 7.915, 18.073], [4.856, 2.748, 17.268], [5.18, 0.5, 13.715], [7.627, 6.477, 13.228], [6.454, 4.563, 17.774], [7.384, 1.752, 14.394], [3.578, 9.714, 19.535]]}, "structure_after_r2SCAN": {"cell_angstrom": [10.5, 10.5, 29.0], "elements": "Si O O O O O O O O O Si O Si O O Si Si Si O O O O Si O O O O O Si O O Si O O O Si Si O O O O O O O O Si O Si O O Si Si Si O Si Si Si Si O O Si O O Si O O O Si O O Si O O O Hf Hf Hf O O Hf Hf O O O O Hf O O O Hf O O Hf O O O Hf O O Hf Hf Hf O Hf O O O O Hf O Hf O O O Hf Hf O O O O Hf O Hf O Hf O O O O Hf O O O O O O O Hf O O O O Hf Hf Tb Tb Mg Tb O O O O O O Tb Mg O Tb O Tb O O O", "tags": "1011111110001011000010010010010011111100010010001011111110001100110001112112111111112222111212121212212112212222211121222121221212221121112112221111111111111111111", "positions_angstrom": [[4.825, 3.516, 11.489], [1.604, 3.578, 8.708], [9.247, 1.346, 9.884], [10.256, 4.999, 9.928], [8.129, 5.128, 11.606], [7.974, 9.643, 9.824], [7.15, 0.511, 11.923], [5.492, 4.465, 10.349], [5.484, 9.328, 10.601], [5.848, 6.997, 9.071], [1.526, 3.075, 7.175], [8.261, 9.441, 5.444], [6.465, 1.464, 13.03], [1.726, 1.472, 7.11], [3.344, 8.18, 9.252], [0.272, 8.447, 11.684], [8.939, 3.014, 6.09], [4.393, 4.19, 7.117], [9.164, 0.213, 7.567], [5.529, 4.785, 6.059], [3.191, 10.396, 10.655], [5.599, 0.946, 6.273], [9.341, 0.075, 5.95], [0.885, 8.552, 13.168], [7.541, 5.536, 7.629], [2.897, 3.779, 6.512], [3.261, 10.099, 14.996], [0.413, 10.182, 5.688], [8.28, 0.438, 8.888], [10.01, 9.9, 11.606], [4.138, 5.215, 8.35], [7.196, 8.347, 6.076], [2.198, 4.902, 10.67], [7.381, 8.434, 12.137], [1.211, 1.449, 10.869], [10.173, 1.018, 11.184], [1.779, 8.091, 8.896], [3.988, 4.471, 12.528], [1.435, 9.415, 7.928], [3.192, 10.084, 6.04], [8.231, 4.339, 5.387], [9.818, 1.641, 12.619], [5.116, 2.912, 7.813], [6.744, 0.899, 8.603], [8.514, 6.896, 9.68], [7.1, 5.345, 6.069], [7.702, 2.66, 7.114], [7.386, 6.855, 8.572], [1.465, 6.489, 8.542], [7.171, 6.848, 5.389], [1.277, 5.044, 9.379], [4.871, 5.825, 9.674], [2.744, 1.268, 11.382], [6.01, 2.838, 12.319], [4.169, 9.508, 9.725], [9.188, 5.887, 10.733], [6.994, 9.579, 11.127], [1.708, 10.411, 6.671], [7.702, 8.119, 7.606], [9.097, 1.572, 5.299], [3.756, 0.98, 14.316], [2.748, 1.248, 13.02], [4.488, 10.1, 8.269], [6.295, 1.896, 7.411], [1.004, 8.324, 10.285], [8.694, 3.412, 16.293], [5.653, 8.899, 6.094], [4.717, 10.113, 6.66], [10.487, 3.394, 6.601], [3.796, 2.408, 10.89], [3.036, 5.614, 11.842], [4.104, 6.502, 10.957], [4.679, 6.607, 23.539], [0.974, 4.54, 14.668], [0.352, 6.445, 14.004], [6.118, 10.11, 22.012], [7.465, 1.548, 19.329], [3.807, 6.688, 19.479], [9.192, 7.888, 14.379], [0.115, 10.158, 17.886], [8.068, 8.018, 16.105], [3.619, 2.795, 18.797], [6.285, 3.143, 19.907], [9.05, 0.968, 18.079], [2.237, 6.609, 23.488], [0.867, 3.109, 22.007], [9.93, 10.109, 23.539], [5.003, 1.36, 21.721], [1.159, 6.687, 19.91], [10.437, 6.77, 18.263], [6.825, 6.697, 15.276], [10.252, 8.359, 21.724], [2.37, 8.697, 16.028], [5.004, 8.358, 21.725], [0.952, 5.023, 17.725], [10.253, 4.86, 21.723], [8.037, 1.424, 16.104], [2.237, 3.11, 23.48], [1.664, 6.968, 15.478], [8.783, 4.858, 23.116], [6.12, 3.109, 22.017], [5.061, 6.64, 17.91], [9.93, 6.609, 23.538], [7.596, 8.237, 19.404], [1.135, 3.009, 19.856], [5.003, 4.858, 21.724], [2.279, 1.357, 21.525], [0.568, 9.603, 15.989], [0.868, 6.61, 22.013], [2.237, 10.113, 23.485], [3.531, 4.857, 23.113], [7.488, 3.112, 23.495], [7.531, 4.855, 21.532], [3.813, 8.107, 17.314], [7.483, 4.806, 19.427], [2.459, 1.31, 19.438], [7.531, 1.364, 21.532], [8.747, 3.286, 19.211], [7.53, 8.359, 21.531], [4.678, 10.108, 23.536], [3.531, 1.357, 23.11], [3.8, 5.142, 17.161], [6.117, 6.608, 22.014], [8.85, 6.382, 19.431], [3.532, 8.357, 23.114], [7.488, 10.112, 23.485], [6.874, 10.115, 19.797], [2.281, 4.861, 21.526], [9.184, 8.645, 18.176], [8.782, 8.358, 23.115], [9.931, 3.108, 23.536], [10.252, 1.358, 21.721], [9.981, 1.444, 15.471], [8.105, 9.979, 15.617], [4.678, 3.106, 23.539], [9.24, 6.457, 16.686], [0.95, 10.102, 19.823], [2.694, 8.381, 19.456], [7.488, 6.61, 23.487], [1.352, 1.251, 17.757], [6.313, 6.618, 19.835], [2.28, 8.359, 21.53], [0.868, 10.109, 22.011], [8.784, 1.358, 23.115], [9.818, 3.234, 14.147], [2.55, 4.774, 19.318], [2.149, 5.159, 16.052], [10.401, 2.984, 17.798], [3.91, 2.196, 15.378], [9.066, 5.299, 14.147], [2.035, 6.3, 12.833], [6.567, 1.717, 17.522], [6.629, 8.002, 17.674], [9.939, 6.976, 11.828], [9.903, 10.109, 14.107], [7.951, 5.149, 15.985], [1.338, 8.346, 17.928], [4.876, 3.126, 17.1], [5.214, 0.662, 13.65], [7.57, 6.615, 13.159], [6.488, 4.966, 17.634], [7.446, 1.939, 14.244], [3.572, 10.137, 19.411]]}, "notes_on_the_results": {"known_limit": "Where our DFT code holds a lanthanide's 4f shell in the core, it uses pslibrary's PAW files with an added f projector. That projector was set by agreement with VASP, so a repeat in VASP isn't wholly independent. "}, "run_times": ["melt and quench of 2 cells with the learned potential PET-MAD, 64 runs (163 atoms): 2,876 to 5,284 s each on 4 vCPUs (AMD EPYC, Intel Xeon).", "r²SCAN relaxation in our DFT code, 128 runs (163 atoms): 132 to 1,214 s each on 16 vCPUs (AMD EPYC, Intel Xeon).", "HSE06 single point in our DFT code, 4 runs (163 atoms): 536 to 1,090 s each on 16 vCPUs (AMD EPYC, Intel Xeon)."]}